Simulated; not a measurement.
{"material": "A free film of tetragonal (P4₂/nmc) Hf0.5Zr0.5O2 with (112) faces, 8 layers of cations thick, in a 2×1 cell, at its crystal's own lattice, bare", "series": ["A free film of tetragonal (P4₂/nmc) Hf0.5Zr0.5O2 with (112) faces, 8 layers of cations thick, at its crystal's own lattice, bare. What changes is the cell, in which a larger one allows more reconstructions.", "A free film of a compound in the phase tetragonal (P4₂/nmc) with (112) faces, 8 layers of cations thick, in a 2×1 cell, at its crystal's own lattice, bare. What changes is the compound."], "method": "Plane-wave PAW DFT in VASP 6.6.1, with static nuclei and a 600 eV cutoff, on a neutral periodic film of Hf16Zr16O64 with 14 Å of vacuum and a dipole correction. It was cut from the crystal's r²SCAN+rVV10 structure (indexed on a cell of 3.580, 3.580 and 5.181 Å at 90.0°, 90.0° and 90.0°), with a face of 10.125 × 7.243 Å at 90.0°. Hf and Zr fill alternate planes, which cross the film. Energies are on a 1×1 k-mesh that is shifted off Γ. Levels are on a 1×2 one with Γ, which can miss a band's edge, and so are HSE06's energies, as differences from r²SCAN+rVV10's. One-shot HSE06 is HSE06's energy and levels on r²SCAN+rVV10's orbitals, without self-consistency. There is no vibrational energy, substrate or electrode. The learned potential PET-MAD, with an electrostatic term of ours, relaxed 624 arrangements of a face on 2 cuts of the crystal, with the inside held, and then 80 whole films. It also relaxed 18 starts made from the forms that like films take at another thickness or strain, in a smaller cell or in a like compound, or from its own with Hf and Zr exchanged. This film comes from such a start. With steps from PET-MAD, r²SCAN+rVV10 relaxed 11 structures, and this is the lowest that keeps the phase. The others ended +0.04, +0.06, +0.14, +0.23, +0.31, +0.38, +2.05, +2.09, +2.25 and +2.49 eV from it. No larger cell was searched, and no other phase unless this film or a like one fell into it. Every atom was free, with no symmetry. The other functionals' values are single points on that structure and on its crystal's. By our own marks, a film keeps its phase if at most a twentieth of its middle layers' bonds break, as few are new, and as vectors they lie within 0.3 Å of the crystal's on average, and keep 40% of the differences between their lengths. A bond that moves by over 1.2 Å counts as broken.", "known_errors": ["r²SCAN+rVV10's bare surface energies, as means over Wulff shapes, against 17 measured on oxides, nearly all by calorimetry on powders: 28% off on average (our mark is 25%), and 7 are too large in size; the changes between them are 79% off (mark 50%), and 37 of 49 go the right way. This missed our marks. The measurements disagree too: monoclinic ZrO2 has 3.45 J/m² by its heat of solution (Radha et al., 2009), and 1.93 by that of adsorbing water (Drazin and Castro, 2015).", "r²SCAN+rVV10's shifts of the outer atoms, against 18 from diffraction on TiO2, Al2O3, MgO and ZnO: 64% off on average (our mark is 40%), and 12 are too large in size; 16 of 18 have the right sign. This missed our marks.", "The crystals' ionisation energies in HSE06, one-shot or self-consistent, against 9 from photoemission on oxides and GaN: 7% off on average (our mark is 10%), and 3 are too large in size; the changes between them are 71% off (mark 50%), and 24 of 27 go the right way. This missed our marks.", "A search with twice the effort, from another seed, found a lower form, by over 0.02 J/m², in 0 of 40 bare films that keep their phase. The largest gain was 0.00 J/m², or 0% of their mean surface energy.", "The records give the forms so found, but a film with no such start may have missed as much.", "In PBEsol, Quantum ESPRESSO's energies for each area differ from VASP's by 1.1% on average, in 82 of our bare films.", "On average over the 306 of our bare Hf0.5Zr0.5O2 films that had both, one-shot HSE06 differs from self-consistent HSE06 by 0.2% in the energy for each area, +0.05 eV (+0.6%) in the ionisation energy and +0.13 eV (+2.4%) in the gap."], "doubts": ["Some of these results are doubtful; see the notes after them."], "thickness_at_the_crystal's_density_nm": 1.45, "r²SCAN+rVV10_phase": "Of the 160 bonds that its middle has as cut, it has broken 2, and it has made 0 new. As vectors they lie 0.25 Å from the crystal's, and have 63% of the differences between their lengths. The coordination there is 7.1. So it keeps its phase.", "energies": {"about": "The film's energy over that of its crystal, for the area of its two faces, so it's their mean.", "surface_energy_J_per_m2": {"r²SCAN+rVV10": 1.759, "r²SCAN": 1.426, "PBEsol": 1.36, "LDA": 1.722, "one-shot HSE06": 1.206, "spread_as_percent_of_the_main_value": 31}, "the_compound's_usual_phase": "monoclinic (P2₁/c)", "the_film's_energy_over_that_phase's_crystal_meV_per_cation": {"r²SCAN+rVV10": 598.0, "r²SCAN": 522.0, "PBEsol": 495.7, "LDA": 577.4, "one-shot HSE06": 470.8}, "its_own_crystal's_part_of_that_meV_per_cation": {"r²SCAN+rVV10": 94.9, "r²SCAN": 114.1, "PBEsol": 106.6, "LDA": 84.7, "one-shot HSE06": 125.9}}, "r²SCAN+rVV10_stress": {"about": "The film's stress beyond its crystal's, as the mean of its two faces. It's positive where a face would shrink, and x is along the cell's first axis.", "surface_stress_N_per_m": {"xx": 0.88, "yy": 3.8, "xy": -0.02}}, "levels_eV": {"the_top's_vacuum_over_the_bottom's": {"r²SCAN+rVV10": 0.0, "r²SCAN": 0.0, "PBEsol": 0.0, "LDA": 0.0}, "about_the_edges": "Against the vacuum beside each face. The film's own edges are its last filled and first empty levels, wherever in the film they lie. The crystal's edges are those of the bulk, placed by the mean potential at the middle layers' cations, so they leave out surface states and confinement.", "the_film's_own_edges": {"r²SCAN+rVV10": {"top": {"ionisation_energy": 7.29, "electron_affinity": 3.28}, "bottom": {"ionisation_energy": 7.29, "electron_affinity": 3.28}, "gap": 4.01}, "one-shot HSE06": {"top": {"ionisation_energy": 8.07, "electron_affinity": 2.79}, "bottom": {"ionisation_energy": 8.07, "electron_affinity": 2.79}, "gap": 5.28}}, "the_crystal's_edges": {"r²SCAN+rVV10": {"top": {"ionisation_energy": 7.96, "electron_affinity": 3.14}, "bottom": {"ionisation_energy": 7.95, "electron_affinity": 3.14}, "gap": 4.82}, "one-shot HSE06": {"top": {"ionisation_energy": 8.66, "electron_affinity": 2.63}, "bottom": {"ionisation_energy": 8.66, "electron_affinity": 2.62}, "gap": 6.04}}}, "r²SCAN+rVV10_structure": {"about": "Coordinations are Hoppe's effective ones, with their weighted bond lengths. An anion's charge is Bader's, with its hydrogens'. A face's anions are those down to 1.2 Å under its outer layer of cations.", "space_group_within_0.05_A": "P2_1", "its_cut_leaves_two_like_faces": true, "the_crystal": {"coordination": 6.7, "bond_A": 2.15, "bader_charge_e": 2.68, "anions": ["16 O on 4 cations at 2.22 Å, -1.34 e"]}, "layers_of_cations_from_the_top": {"coordination": [4.8, 5.4, 7.2, 6.9, 6.9, 7.2, 5.4, 4.8], "bond_A": [2.041, 2.072, 2.179, 2.163, 2.163, 2.179, 2.072, 2.041], "bader_charge_e": [2.6, 2.62, 2.68, 2.68, 2.68, 2.68, 2.62, 2.6]}, "each_face's_anions_and_any_foreign_ones_inside": {"top": ["6 O on 2 cations at 1.97 Å, -1.27 e", "2 O on 3 cations at 2.17 Å, -1.31 e"], "bottom": ["6 O on 2 cations at 1.97 Å, -1.27 e", "2 O on 3 cations at 2.17 Å, -1.31 e"]}, "cell_A": [[10.125, 0.0, 0.0], [0.0, 7.243, 0.0], [0.0, 0.0, 31.9]], "fractional_positions": {"O": "0.2522 0.5735 0.7807; 0.2161 0.0684 0.7800; 0.3970 0.2861 0.7214; 0.3938 0.8560 0.7197; 0.0883 0.3566 0.7170; 0.0871 0.7831 0.7166; 0.6161 0.5714 0.6788; 0.8698 0.0673 0.6752; 0.5808 0.0671 0.6661; 0.3633 0.5699 0.6634; 0.1245 0.0682 0.6602; 0.9075 0.5711 0.6598; 0.3762 0.8588 0.6171; 0.3768 0.2807 0.6168; 0.6271 0.3450 0.6146; 0.6268 0.7932 0.6146; 0.1193 0.7786 0.6145; 0.1193 0.3576 0.6141; 0.8689 0.8597 0.6084; 0.8692 0.2782 0.6082; 0.3958 0.5681 0.5668; 0.6372 0.0705 0.5642; 0.8875 0.5681 0.5633; 0.1326 0.0703 0.5620; 0.6343 0.5676 0.5522; 0.3889 0.0706 0.5509; 0.1335 0.5675 0.5490; 0.9023 0.0696 0.5421; 0.3814 0.3559 0.5023; 0.6265 0.2910 0.5018; 0.3815 0.7827 0.5017; 0.6266 0.8474 0.5015; 0.1264 0.2908 0.4986; 0.8814 0.3554 0.4983; 0.1267 0.8472 0.4982; 0.8816 0.7822 0.4977; 0.4023 0.0685 0.4579; 0.6334 0.5711 0.4510; 0.8888 0.0676 0.4491; 0.1341 0.5705 0.4478; 0.6326 0.0675 0.4380; 0.3874 0.5702 0.4367; 0.1371 0.0679 0.4357; 0.8957 0.5698 0.4332; 0.3691 0.8600 0.3918; 0.3689 0.2786 0.3916; 0.6191 0.7802 0.3858; 0.6194 0.3592 0.3856; 0.1269 0.7934 0.3854; 0.1269 0.3452 0.3854; 0.8766 0.8574 0.3832; 0.8763 0.2793 0.3828; 0.4074 0.5671 0.3401; 0.6245 0.0699 0.3398; 0.8632 0.5683 0.3366; 0.0807 0.0712 0.3338; 0.3697 0.0712 0.3248; 0.1161 0.5673 0.3212; 0.5879 0.3565 0.2837; 0.5872 0.7831 0.2826; 0.8945 0.2834 0.2800; 0.8959 0.8534 0.2788; 0.7160 0.0720 0.2199; 0.7521 0.5667 0.2193", "Zr": "0.2380 0.3211 0.7554; 0.4967 0.3451 0.6707; 0.9939 0.2960 0.6657; 0.7597 0.5690 0.6151; 0.2573 0.5681 0.6108; 0.5111 0.8240 0.5573; 0.9992 0.8181 0.5551; 0.2565 0.0691 0.5003; 0.7565 0.0692 0.4997; 0.4990 0.3201 0.4449; 0.0111 0.3143 0.4427; 0.7572 0.5700 0.3892; 0.2596 0.5694 0.3849; 0.4937 0.8424 0.3342; 0.9964 0.7935 0.3293; 0.7375 0.8192 0.2445", "Hf": "0.2369 0.8205 0.7539; 0.4953 0.7949 0.6696; 0.9943 0.8422 0.6649; 0.7301 0.0689 0.6223; 0.2474 0.0704 0.6116; 0.5113 0.3154 0.5576; 0.9994 0.3196 0.5553; 0.7524 0.5689 0.5016; 0.2523 0.5695 0.4984; 0.4994 0.8186 0.4446; 0.0112 0.8229 0.4424; 0.7473 0.0681 0.3884; 0.2300 0.0694 0.3777; 0.4943 0.2962 0.3352; 0.9954 0.3437 0.3303; 0.7372 0.3196 0.2461"}}, "notes_on_the_results": {"doubts": ["It was cut through a plane of cations, which left at least one face grooved or stepped, with its outer plane only partly filled. Its layers here are equal groups of cations in order of their heights as cut, and one may span two planes. Its faces have since rearranged, and a cation has moved by 1.9 Å."]}, "run_times": ["a crystal's r²SCAN+rVV10 relaxation in VASP, with steps from PET-MAD, 5 runs (12 to 24 atoms): 246 to 776 s each on 16 vCPUs (AMD EPYC, Intel Xeon).", "a search of the faces with the learned potential PET-MAD, 5 runs (48 to 96 atoms): 271 to 1,117 s each on 16 vCPUs (AMD EPYC, Intel Xeon).", "a film's r²SCAN+rVV10 relaxation in VASP, with steps from PET-MAD, 27 runs (48 to 96 atoms): 244 to 2,379 s each on 16 vCPUs (AMD EPYC, Intel Xeon).", "relaxations with the learned potential PET-MAD, 8 runs (48 to 96 atoms): 68 to 146 s each on 8 vCPUs (AMD EPYC, Intel Xeon).", "a film's single points in VASP, in r²SCAN+rVV10, r²SCAN, PBEsol and the LDA, with Bader's charges by critic2 (96 atoms): 2,120 s on 16 vCPUs (AMD EPYC).", "a film's one-shot HSE06 single point in VASP, after one in r²SCAN+rVV10 (96 atoms): 1,657 s on 32 vCPUs (Intel Xeon).", "a crystal's single points in VASP, in r²SCAN+rVV10, r²SCAN, PBEsol and the LDA, with Bader's charges by critic2 (24 atoms): 361 s on 8 vCPUs (Intel Xeon).", "a crystal's one-shot HSE06 single point in VASP, after one in r²SCAN+rVV10 (24 atoms): 243 s on 16 vCPUs (AMD EPYC).", "a crystal's single points in VASP, in r²SCAN+rVV10, r²SCAN, PBEsol and the LDA, with Bader's charges by critic2, 2 runs (12 atoms): 192 to 322 s each on 16 vCPUs (AMD EPYC).", "a crystal's one-shot HSE06 single point in VASP, after one in r²SCAN+rVV10, 2 runs (12 atoms): 203 to 210 s each on 8 vCPUs (AMD EPYC)."]}